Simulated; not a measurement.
{"property": "hyperfine couplings of a paramagnetic defect, as ESR and ENDOR would see them", "host": "rutile GeO₂", "formula": "GeO2", "defect": "Zn on a site of Ge", "symbol": "Zn_Ge", "charge": 0, "spin_S": "1", "method": "Every coupling is calculated by DFT, and not measured, in the plane-wave PAW program VASP 6.6.1 (a patched build), with the tensors as in Szász, Hornos, Marsman and Gali (Phys. Rev. B 88, 075202). Each is under its method's name: the screened hybrid HSE06; DD-PBE0, an unscreened hybrid with a share of 1/ε∞ = 0.249 of exact exchange (with ε∞ from r²SCAN in our DFT code); the meta-GGA r²SCAN; or the GGA PBEsol. With less exact exchange a trapped carrier tends to spread further. The cell has 144 sites, on r²SCAN's lattice from our DFT code, with the Γ point alone, a cutoff of 400 eV and the PAW files Ge_d_GW, O and Zn_GW. The starting structure and the spin came from an earlier search over sites, shapes and spins, in r²SCAN and HSE06 in our DFT code. Further HSE06 relaxations in that program led to a lower state, which is the one used here. HSE06 relaxed it at that spin, aiming at forces under 0.05 eV/Å. Each method was then made self-consistent at that one structure and spin, from HSE06's orbitals. The contact term includes VASP's perturbative term for the core's polarisation at O, which VASP finds with a GGA's potential in every method. It leaves out the frozen core's polarisation at Ge and Zn. No zero-field splitting is given, since this method can't give one for spins on heavier atoms or on separate anions. The calculation is scalar-relativistic, with no spin–orbit coupling, and so has no g shift and no orbital term. It has no vibrations either. Nuclear spins, moments and abundances are from EasySpin's table, after Stone (IAEA INDC(NDS)-0658 and 0650). For Zn the quadrupole moment is from Stone's later table (INDC(NDS)-0833).", "lab_check": "For nuclei other than transition-metal guests' own, the method passed its check against 73 measured couplings of 45 centres: HSE06's median error in a coupling's size was 7%, with 65 within 30%. DD-PBE0's was 7%, r²SCAN's 10% and PBEsol's 19%. HSE06's median error in 16 measured quadrupole couplings' sizes was 8%, and 58 of 71 centres had the point group of their source's model. Signs weren't checked, and many of the measured values were read from abstracts or from others' tables. Another 8 measured centres have no finished calculation.", "known_error": "In tests in HSE06 on a few centres, the largest coupling of the atom with the most spin changed by up to 7% in a cell twice as large (5 centres, in SiC, AlN, Si₃N₄ and HfO₂), by up to 3% with a higher cutoff and finer grids (9 centres), and by under 1% when relaxed further (10). In the first two of those tests, weaker couplings changed by up to 11% and 6%. All of those were at the Γ point. For five more centres in smaller cells of InGaZnO₄, In₂O₃ and ZnO, three of them at a mean-value point, the higher cutoff and finer grids changed none by over 4%. In narrower gaps the spin reaches further, and the errors are larger: for Se⁺ in Si, in PBEsol, 512 sites on a mesh changed the nearest Si's coupling by about 20%, and a weaker one by over a factor of two. Each PAW file was tested on a few small radicals or free ions, against all-electron X2C in PySCF in the same functional, with the coupling's operator by our own code. Each isotope below has VASP's error in a for the worst test with s-like spin, and for the worst with pure p or d spin, whose a comes from polarisation alone, where there was such a test. Those errors are percentages of the all-electron HSE06 value, and a positive one lies on the side away from zero. With p or d spin, much of r²SCAN's and PBEsol's difference from HSE06 in a is this error in the core's treatment, so b and the atoms' spins compare the functionals more fairly. The field gradients weren't tested in that way. Quadrupole couplings of B, Zn, Ga, Ge and In may be somewhat off. Searching 47 defects again, with three times the random moves, found a state that was over 0.1 eV lower at 5 of their 154 stable charges (3%), all in oxides.", "definitions": "Couplings are for H = S·A·I, with the state's whole spin S, and include the sign of the isotope's magnetic moment. The isotropic part a is the contact term. The axial part b is half of the dipolar principal value of largest size, so an axial tensor has a + 2b along its axis and a − b across it. At g = 2, 28.0 MHz splits a line by 1 mT. Vzz is the electric field gradient's principal value of largest size, and η is |Vxx − Vyy|/|Vzz|. In the methods other than HSE06, b and Vzz are from the principal values whose axes lie nearest to HSE06's. An atom's spin is the net spin, in electrons, of all the space that is nearer to it than to any other atom, so a vacancy's is shared among its neighbours. The parts by angular momentum are those within its PAW sphere, which misses much of a diffuse orbital and can take in some of a neighbour's. Places are in Å from the defect's middle. They and the axes are in the Cartesian frame of the primitive cell below. A small v is a vacancy.", "notes": ["In r²SCAN and PBEsol the spin on its main atom has another shape than in HSE06, so the electronic state there is probably another one."], "structure_in_HSE06": {"in_words": "One Zn lies on a 6-fold site of Ge, with 6 O at 2.00 to 2.06 Å.", "atoms_as_element_x_y_z_spin": ["Zn 0.00 0.00 0.00 0.00", "O 1.41 1.41 0.00 0.02", "O -1.41 -1.41 0.00 0.02", "O -0.89 0.89 1.55 0.00", "O 0.89 -0.89 -1.55 0.00", "O 0.92 -0.92 1.60 0.84", "O -0.92 0.92 -1.60 0.84"]}, "spin_on_all_atoms_by_element": {"HSE06": {"Ge": -0.04, "O": 2.04, "Zn": 0.0}, "DD-PBE0": {"Ge": -0.04, "O": 2.04, "Zn": 0.0}, "r²SCAN": {"Ge": -0.06, "O": 1.93, "Zn": 0.14}, "PBEsol": {"Ge": -0.04, "O": 1.91, "Zn": 0.13}}, "isotopes": {"⁶⁷Zn": {"I": "5/2", "γ/2π_MHz/T": 2.669, "Q_barn": 0.122, "natural_abundance_percent": 4.1, "tests_on_radicals": {"with s-like spin": {"all_electron_a_in_HSE06_MHz": 577, "VASP's_error_percent": {"HSE06": -2, "r²SCAN": -1, "PBEsol": 0}}, "VASP's_error_in_b_in_HSE06_percent": 3}}, "¹⁷O": {"I": "5/2", "γ/2π_MHz/T": -5.774, "Q_barn": -0.0256, "natural_abundance_percent": 0.038, "tests_on_radicals": {"with s-like spin": {"all_electron_a_in_HSE06_MHz": -275, "VASP's_error_percent": {"HSE06": 3, "r²SCAN": 15, "PBEsol": 6}}, "with pure p spin": {"all_electron_a_in_HSE06_MHz": -58.8, "VASP's_error_percent": {"HSE06": 5, "r²SCAN": 69, "PBEsol": 19}}, "VASP's_error_in_b_in_HSE06_percent": 2}}, "⁷³Ge": {"I": "9/2", "γ/2π_MHz/T": -1.49, "Q_barn": -0.19, "natural_abundance_percent": 7.73, "tests_on_radicals": {"with s-like spin": {"all_electron_a_in_HSE06_MHz": -209, "VASP's_error_percent": {"HSE06": -3, "r²SCAN": -4, "PBEsol": 0}}, "with pure p spin": {"all_electron_a_in_HSE06_MHz": -60.2, "VASP's_error_percent": {"HSE06": -12, "r²SCAN": -18, "PBEsol": 1}}, "VASP's_error_in_b_in_HSE06_percent": -1}}}, "about_the_shells": "No symmetry was imposed on the runs. The approximate point group has those of the crystal's operations that keep the nearby atoms within 0.07 Å (0.2 Å in a flexible network, if its bonds match), and the main spins and their couplings within 15%, in HSE06 or on a mesh if one was run. Spins and tensors are averaged over it, since the supercell and its k-point often have less symmetry than the defect. Where they split like nuclei by more than that, the group found is too low. A shell is the nuclei of one element that lie about as far from the defect's middle and whose principal values match within about 5% of the largest, by symmetry or by chance. Its values are their mean, and its place, neighbours and axis are those of one of them. Only the defect's own atoms, those with the most spin and the most strongly coupled are given, and none that lies nearly as close to the defect's image in the next cell. The values are for one frozen structure, whose spin can be gathered on fewer atoms than ESR finds. A real centre that hops or tunnels between like distortions shows their average, and one on another of the host's sites may differ.", "approximate_point_group": "C2h", "shells": [{"nucleus": "⁶⁷Zn", "count": 1, "role": "the defect's own", "place_Å": "0.00 0.00 0.00", "from_the_nearest_atom_with_the_most_spin_Å": 2.06, "neighbours": "6 O at 2.00 to 2.06 Å", "spin_on_each_atom": {"HSE06": 0.003, "DD-PBE0": 0.003, "r²SCAN": 0.137, "PBEsol": 0.135}, "spin_in_its_sphere_in_HSE06": {"s": -0.004, "p": -0.007, "d": 0.011}, "isotropic_a_MHz": {"HSE06": -7.17, "DD-PBE0": -7.11, "r²SCAN": -23.7, "PBEsol": -14.2}, "axial_b_MHz": {"HSE06": -0.71, "DD-PBE0": -0.72, "r²SCAN": -2.52, "PBEsol": -2.0}, "principal_values_in_HSE06_MHz": [-8.6, -6.47, -6.45], "axis_of_b_in_HSE06": "0.58 -0.58 -0.57", "quadrupole_coupling_eQVzz/h_MHz": {"HSE06": 15.5, "DD-PBE0": 15.6, "r²SCAN": 33.9, "PBEsol": 30.7}, "η_in_HSE06": 0.31}, {"nucleus": "¹⁷O", "count": 2, "role": "the one with the most spin in HSE06", "place_Å": "0.92 -0.92 1.60", "neighbours": "2 Ge at 1.94 to 1.95 Å and 1 Zn at 2.06 Å", "spin_on_each_atom": {"HSE06": 0.837, "DD-PBE0": 0.839, "r²SCAN": 0.436, "PBEsol": 0.389}, "spin_in_its_sphere_in_HSE06": {"s": 0.013, "p": 0.68}, "isotropic_a_MHz": {"HSE06": -28.3, "DD-PBE0": -28.0, "r²SCAN": -28.7, "PBEsol": -11.5}, "core's_part_of_a_in_HSE06_MHz": 54.3, "axial_b_MHz": {"HSE06": -63.6, "DD-PBE0": -63.8, "r²SCAN": -3.69, "PBEsol": -2.56}, "principal_values_in_HSE06_MHz": [-155, 35.8, 34.8], "axis_of_b_in_HSE06": "0.71 0.71 0.00", "quadrupole_coupling_eQVzz/h_MHz": {"HSE06": -12.3, "DD-PBE0": -12.4, "r²SCAN": 5.34, "PBEsol": 5.81}, "η_in_HSE06": 0.62}, {"nucleus": "¹⁷O", "count": 4, "place_Å": "1.36 1.33 2.86", "from_the_nearest_atom_with_the_most_spin_Å": 2.62, "neighbours": "3 Ge at 1.88 to 1.91 Å", "spin_on_each_atom": {"HSE06": 0.03, "DD-PBE0": 0.03, "r²SCAN": 0.028, "PBEsol": 0.028}, "spin_in_its_sphere_in_HSE06": {"s": 0.001, "p": 0.028}, "isotropic_a_MHz": {"HSE06": -2.77, "DD-PBE0": -2.79, "r²SCAN": -0.54, "PBEsol": 0.17}, "core's_part_of_a_in_HSE06_MHz": 2.31, "axial_b_MHz": {"HSE06": -2.92, "DD-PBE0": -2.9, "r²SCAN": -2.56, "PBEsol": -2.44}, "principal_values_in_HSE06_MHz": [-8.61, 0.32, -0.01], "axis_of_b_in_HSE06": "-0.17 0.92 0.37", "quadrupole_coupling_eQVzz/h_MHz": {"HSE06": 7.63, "DD-PBE0": 7.62, "r²SCAN": 7.15, "PBEsol": 7.13}, "η_in_HSE06": 0.13}, {"nucleus": "¹⁷O", "count": 4, "place_Å": "-3.07 1.36 -2.87", "from_the_nearest_atom_with_the_most_spin_Å": 2.55, "neighbours": "3 Ge at 1.87 to 1.92 Å", "spin_on_each_atom": {"HSE06": 0.027, "DD-PBE0": 0.027, "r²SCAN": 0.05, "PBEsol": 0.051}, "spin_in_its_sphere_in_HSE06": {"s": 0.001, "p": 0.025}, "isotropic_a_MHz": {"HSE06": -1.52, "DD-PBE0": -1.53, "r²SCAN": -3.33, "PBEsol": -1.79}, "core's_part_of_a_in_HSE06_MHz": 2.13, "axial_b_MHz": {"HSE06": -2.82, "DD-PBE0": -2.8, "r²SCAN": -4.47, "PBEsol": -4.34}, "principal_values_in_HSE06_MHz": [-7.15, 1.39, 1.2], "axis_of_b_in_HSE06": "0.79 -0.46 0.41", "quadrupole_coupling_eQVzz/h_MHz": {"HSE06": 7.57, "DD-PBE0": 7.56, "r²SCAN": 7.02, "PBEsol": 6.99}, "η_in_HSE06": 0.06}, {"nucleus": "⁷³Ge", "count": 2, "place_Å": "-0.08 0.08 2.93", "from_the_nearest_atom_with_the_most_spin_Å": 1.94, "neighbours": "6 O at 1.80 to 1.94 Å", "spin_on_each_atom": {"HSE06": -0.008, "DD-PBE0": -0.008, "r²SCAN": -0.007, "PBEsol": -0.004}, "spin_in_its_sphere_in_HSE06": {"s": -0.003, "p": -0.007, "d": -0.002}, "isotropic_a_MHz": {"HSE06": 3.65, "DD-PBE0": 3.6, "r²SCAN": 5.93, "PBEsol": 4.73}, "axial_b_MHz": {"HSE06": 0.12, "DD-PBE0": 0.12, "r²SCAN": 0.06, "PBEsol": 0.02}, "principal_values_in_HSE06_MHz": [3.9, 3.64, 3.41], "quadrupole_coupling_eQVzz/h_MHz": {"HSE06": 28.6, "DD-PBE0": 28.6, "r²SCAN": 21.0, "PBEsol": 20.1}, "η_in_HSE06": 0.24}, {"nucleus": "⁷³Ge", "count": 2, "place_Å": "2.29 -2.29 1.44", "from_the_nearest_atom_with_the_most_spin_Å": 1.95, "neighbours": "6 O at 1.83 to 1.95 Å", "spin_on_each_atom": {"HSE06": -0.008, "DD-PBE0": -0.008, "r²SCAN": -0.006, "PBEsol": -0.004}, "spin_in_its_sphere_in_HSE06": {"s": -0.003, "p": -0.007, "d": -0.002}, "isotropic_a_MHz": {"HSE06": 3.62, "DD-PBE0": 3.56, "r²SCAN": 4.12, "PBEsol": 2.97}, "axial_b_MHz": {"HSE06": 0.09, "DD-PBE0": 0.09, "r²SCAN": 0.03, "PBEsol": -0.03}, "principal_values_in_HSE06_MHz": [3.8, 3.58, 3.46], "axis_of_b_in_HSE06": "-0.70 0.70 0.12", "quadrupole_coupling_eQVzz/h_MHz": {"HSE06": 16.4, "DD-PBE0": 16.4, "r²SCAN": 12.4, "PBEsol": 11.8}, "η_in_HSE06": 0.69}, {"nucleus": "⁷³Ge", "count": 2, "place_Å": "-2.18 2.18 1.46", "from_the_nearest_atom_with_the_most_spin_Å": 3.54, "neighbours": "6 O at 1.83 to 1.93 Å", "spin_on_each_atom": {"HSE06": -0.001, "DD-PBE0": -0.001, "r²SCAN": -0.002, "PBEsol": -0.001}, "spin_in_its_sphere_in_HSE06": {"p": -0.001}, "isotropic_a_MHz": {"HSE06": 0.8, "DD-PBE0": 0.79, "r²SCAN": 1.73, "PBEsol": 1.26}, "axial_b_MHz": {"HSE06": -0.03, "DD-PBE0": -0.03, "r²SCAN": 0.0, "PBEsol": 0.01}, "principal_values_in_HSE06_MHz": [0.83, 0.82, 0.74], "quadrupole_coupling_eQVzz/h_MHz": {"HSE06": -13.2, "DD-PBE0": -13.2, "r²SCAN": -11.7, "PBEsol": -11.6}, "η_in_HSE06": 0.45}, {"nucleus": "⁷³Ge", "count": 4, "place_Å": "-2.22 -2.21 1.42", "from_the_nearest_atom_with_the_most_spin_Å": 3.4, "neighbours": "6 O at 1.82 to 1.93 Å", "spin_on_each_atom": {"HSE06": -0.001, "DD-PBE0": -0.001, "r²SCAN": -0.001, "PBEsol": -0.001}, "isotropic_a_MHz": {"HSE06": 0.61, "DD-PBE0": 0.6, "r²SCAN": 1.31, "PBEsol": 0.98}, "axial_b_MHz": {"HSE06": -0.03, "DD-PBE0": -0.03, "r²SCAN": -0.03, "PBEsol": -0.03}, "principal_values_in_HSE06_MHz": [0.67, 0.61, 0.54], "quadrupole_coupling_eQVzz/h_MHz": {"HSE06": 31.9, "DD-PBE0": 31.9, "r²SCAN": 29.9, "PBEsol": 29.2}, "η_in_HSE06": 0.43}], "agreement_between_methods": {"about": "Each is against HSE06. The overlap is 1 − Σ|s − s′|/Σ(|s| + |s′|) over all atoms, and is 1 where their spins are the same. The counts and the mean are over the shells above that have a principal value of 5 MHz or more in HSE06, and the mean is of the changes' sizes, in the principal value whose axis lies nearest to that of HSE06's largest. DD-PBE0 has nearly HSE06's share of exact exchange in this host, so their agreement is little test.", "DD-PBE0": {"overlap_of_the_atoms'_spins": 1.0, "shells_with_the_same_sign_of_a": "4 of 4", "same_strongest_shell": true, "mean_change_in_the_largest_principal_value_percent": 0}, "r²SCAN": {"overlap_of_the_atoms'_spins": 0.6, "shells_with_the_same_sign_of_a": "4 of 4", "same_strongest_shell": true, "mean_change_in_the_largest_principal_value_percent": 104}, "PBEsol": {"overlap_of_the_atoms'_spins": 0.56, "shells_with_the_same_sign_of_a": "3 of 4", "same_strongest_shell": true, "mean_change_in_the_largest_principal_value_percent": 73}}, "host_crystal": {"space_group": "P4_2/mnm", "primitive_cell_Å": ["0.0000 0.0000 2.8701", "4.4116 0.0000 0.0000", "0.0000 4.4116 0.0000"], "supercell_matrix": [[3, 0, 2], [-3, 2, 0], [-3, 0, 2]], "nearest_image_Å": 12.3}, "run_times": ["a rough start in PBEsol or PBEsol+U, an HSE06 relaxation, and the couplings in HSE06 and then in the three other methods, in VASP (144 atoms): 4,538 s on 16 vCPUs (Intel Xeon)."]}